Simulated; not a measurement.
{"material": "amorphous Ti₇₁La₁₇Hf₁₂ oxide", "family": "amorphous high-κ oxides", "design": {"base": "Ti", "second": "La", "second_percent": 17, "third": "Hf", "third_percent": 12, "fourth": null, "fourth_percent": 0, "nitrogen": 0}, "nominal_atomic_percent": {"Hf": 4.12, "La": 5.83, "O": 65.69, "Ti": 24.36}, "method": "One cell of this glass, which learned potentials quenched from the melt and DFT then relaxed. One cell's values scatter about the glass's. Springs kept the hot anions from pairing. So fast a quench leaves more disorder than a real glass has, and the composition may really crystallise or unmix. VASP then calculated the cells in r²SCAN+rVV10 at one k-point, without spin. A cell counts as relaxed if no force is over 0.15 eV/Å. A learned potential proposes how the ions follow a strain or a field, and directions in which it slides are pinned. That can leave one cell's modulus a fifth too high. The moduli are Voigt's averages, an upper bound. Neighbours are counted within 1.32 times the cation's usual distance to its three nearest anions, and their means are over the cations. The mean bond length averages each kind of bond's median. The formation energy is from the elements' crystals and molecules, whose runs had their own cutoff and k-meshes, with no correction. The electrons' responses are plain r²SCAN's. The spectrum is of independent electrons on a finer mesh, with the empty bands raised by HSE06's shift. Tauc's line is fitted where α is 30,000 to 200,000 per cm, and no gap is given where it ends well below the cells' lowest transitions. The index is at 633 nm, from ε∞ in a finite field, with that spectrum's dispersion.", "check_against_measurements": {"summary": "Against measurements on dense films and bulk glasses of oxides and oxynitrides, this method's mean error, and its root-mean-square error in a change, were: density 1% low and 5% (45 cases); Young's modulus 18% low and 21% (29 cases); index 1% high and 3% (34 cases); dielectric constant κ 3% low and 37% (76 cases); Tauc gap 13% low and 23% (31 cases, and 1 with no value). Over amorphous materials of all sorts, they were 1% high and 2% for 50 bond lengths, and 1% high and 13% for 53 coordination numbers. No formation energy or thermal conductivity was compared.", "properties": {"density": {"bar": "met", "least_change_taken_as_resolved": "12%"}, "Young's modulus": {"bar": "missed, with an error in a change of 21% (23% among films), against a bar of 11% and 64% for predicting no change", "least_change_taken_as_resolved": "26%"}, "refractive index": {"bar": "missed, with an error in a change of 4.1% among films, against a bar of 3.5% and 19% for predicting no change", "least_change_taken_as_resolved": "7%"}, "dielectric constant κ": {"bar": "missed, with an error in a change of 37% (45% among films), against a bar of 15% and 90% for predicting no change", "least_change_taken_as_resolved": "57%"}, "Tauc gap": {"bar": "missed, with an error in a change of 23%, against a bar of 9% and 39% for predicting no change", "least_change_taken_as_resolved": "26%"}, "mean bond length": {"bar": "missed, with an error in a change of 2.7% among films, against a bar of 2% and 22% for predicting no change", "least_change_taken_as_resolved": "4%"}, "mean coordination number": {"bar": "missed, with an error in a change of 13% (15% among films), against a bar of 10% and 69% for predicting no change", "least_change_taken_as_resolved": "17%"}}}, "atoms_in_the_cell": {"Hf": 4, "La": 6, "O": 65, "Ti": 24}, "density_g_per_cm3": 5.234, "youngs_modulus_gpa": 116.388, "mean_coordination": 6.235, "mean_bond_length_angstrom": 2.122, "formation_energy_ev_per_atom": -3.473, "static_dielectric_constant": 30.842, "refractive_index": 2.308, "tauc_gap_ev": 4.157, "bulk_modulus_gpa": 112.258, "shear_modulus_gpa": 43.847, "electronic_dielectric_constant": 5.058, "hse06_gap_between_levels_at_gamma_ev": 4.249, "failures": [], "structure_from_the_learned_potential": {"cubic_cell_side_angstrom": 10.616, "positions_angstrom": {"Hf": [[8.567, 5.431, 8.694], [6.818, 8.041, 10.044], [2.888, 5.385, 5.81], [7.877, 2.943, 6.568]], "La": [[10.275, 3.997, 3.584], [2.976, 7.836, 8.932], [9.981, 0.266, 6.841], [2.401, 4.325, 10.58], [7.573, 8.117, 2.68], [10.348, 9.463, 0.135]], "O": [[8.778, 5.262, 1.909], [6.945, 0.153, 2.979], [8.719, 3.341, 8.478], [2.595, 3.884, 7.212], [4.81, 8.098, 10.571], [6.654, 6.691, 1.003], [8.452, 1.83, 10.607], [1.287, 6.418, 10.507], [5.666, 1.726, 10.478], [7.871, 9.582, 6.73], [9.97, 4.517, 10.217], [6.283, 5.58, 3.341], [1.439, 2.291, 3.534], [3.313, 9.104, 6.077], [3.44, 4.286, 3.918], [4.82, 0.78, 7.443], [7.403, 1.371, 7.997], [10.393, 0.835, 9.127], [10.316, 7.692, 1.743], [3.265, 0.295, 3.853], [7.958, 1.168, 5.399], [5.711, 3.526, 8.384], [5.94, 2.319, 6.064], [4.054, 6.671, 4.616], [1.626, 0.566, 0.191], [3.475, 6.665, 1.978], [4.818, 4.352, 1.421], [3.478, 2.153, 9.012], [5.103, 1.929, 3.318], [6.743, 7.45, 5.281], [1.474, 7.909, 3.669], [5.582, 9.957, 5.25], [7.994, 9.118, 0.61], [6.07, 9.683, 9.045], [7.282, 4.365, 10.264], [0.362, 2.66, 1.019], [0.591, 8.51, 8.616], [0.404, 10.397, 2.357], [5.117, 8.584, 3.074], [4.73, 4.64, 6.407], [1.026, 2.962, 8.921], [4.518, 10.445, 1.505], [1.039, 4.669, 5.404], [3.308, 2.003, 5.657], [0.918, 10.516, 5.008], [9.246, 1.905, 3.06], [9.043, 9.08, 4.161], [3.255, 10.168, 9.241], [1.983, 6.752, 6.995], [8.994, 6.928, 10.07], [7.48, 4.958, 6.802], [3.149, 2.343, 1.659], [6.905, 3.029, 2.019], [8.871, 6.275, 4.616], [0.958, 5.333, 2.068], [10.034, 2.693, 6.32], [2.248, 8.62, 0.964], [3.953, 5.571, 9.186], [6.717, 6.458, 8.771], [4.755, 7.188, 7.153], [8.885, 7.147, 7.413], [10.494, 5.321, 7.774], [10.449, 8.413, 5.97], [1.72, 0.587, 7.29], [7.91, 3.696, 4.568]], "Ti": [[7.048, 4.903, 1.394], [5.328, 5.425, 8.054], [0.223, 7.294, 7.349], [3.232, 2.317, 3.85], [2.654, 0.097, 5.678], [4.848, 0.362, 9.255], [5.103, 2.501, 1.523], [8.478, 8.112, 5.881], [6.486, 0.419, 6.477], [7.628, 1.869, 3.495], [0.248, 9.264, 3.852], [4.372, 2.766, 7.203], [0.689, 3.823, 7.103], [7.361, 5.499, 4.959], [4.025, 8.652, 1.445], [1.552, 7.132, 2.014], [10.015, 2.553, 9.982], [1.358, 1.362, 1.822], [5.157, 10.487, 3.292], [7.167, 2.529, 9.558], [4.442, 5.543, 3.031], [1.945, 1.114, 9.034], [10.115, 6.002, 0.636], [4.844, 8.067, 5.58]]}}, "structure_relaxed_by_dft": {"cubic_cell_side_angstrom": 10.583, "positions_angstrom": {"Hf": [[8.551, 5.422, 8.671], [6.796, 8.029, 9.997], [2.886, 5.354, 5.777], [7.827, 2.93, 6.565]], "La": [[10.23, 3.993, 3.579], [2.969, 7.808, 8.893], [9.948, 0.265, 6.794], [2.407, 4.302, 0.004], [7.585, 8.066, 2.66], [10.302, 9.456, 0.119]], "O": [[8.742, 5.269, 1.905], [6.918, 0.148, 2.972], [8.686, 3.332, 8.463], [2.585, 3.867, 7.184], [4.792, 8.098, 10.523], [6.614, 6.671, 0.976], [8.435, 1.819, 0.003], [1.279, 6.402, 10.479], [5.644, 1.71, 10.441], [7.854, 9.545, 6.724], [9.922, 4.512, 10.192], [6.271, 5.563, 3.317], [1.42, 2.285, 3.536], [3.305, 9.062, 6.085], [3.422, 4.272, 3.909], [4.794, 0.771, 7.417], [7.398, 1.356, 7.977], [10.37, 0.839, 9.078], [10.273, 7.683, 1.77], [3.246, 0.286, 3.833], [7.935, 1.153, 5.387], [5.742, 3.494, 8.328], [5.915, 2.28, 6.031], [4.05, 6.642, 4.6], [1.606, 0.58, 0.194], [3.458, 6.633, 1.952], [4.797, 4.329, 1.419], [3.47, 2.158, 8.97], [5.078, 1.919, 3.32], [6.724, 7.427, 5.259], [1.51, 7.897, 3.667], [5.562, 9.918, 5.236], [7.956, 9.104, 0.606], [6.052, 9.653, 8.966], [7.257, 4.346, 10.233], [0.368, 2.678, 1.027], [0.592, 8.494, 8.586], [0.405, 10.363, 2.353], [5.091, 8.547, 3.057], [4.723, 4.612, 6.385], [1.023, 2.963, 8.905], [4.508, 10.43, 1.498], [1.028, 4.659, 5.385], [3.299, 1.991, 5.644], [0.92, 10.487, 4.98], [9.22, 1.893, 3.048], [9.006, 9.07, 4.161], [3.228, 10.144, 9.215], [1.977, 6.723, 6.964], [8.972, 6.936, 10.039], [7.463, 4.954, 6.779], [3.131, 2.335, 1.665], [6.875, 3.012, 2.017], [8.852, 6.252, 4.598], [0.948, 5.327, 2.07], [9.985, 2.688, 6.311], [2.231, 8.598, 0.95], [3.952, 5.529, 9.165], [6.704, 6.434, 8.748], [4.751, 7.149, 7.138], [8.864, 7.123, 7.387], [10.464, 5.305, 7.752], [10.424, 8.385, 5.935], [1.724, 0.595, 7.255], [7.862, 3.674, 4.55]], "Ti": [[7.024, 4.897, 1.385], [5.323, 5.404, 8.033], [0.229, 7.277, 7.319], [3.219, 2.309, 3.837], [2.653, 0.088, 5.656], [4.822, 0.359, 9.221], [5.099, 2.473, 1.529], [8.45, 8.084, 5.855], [6.469, 0.403, 6.478], [7.606, 1.857, 3.505], [0.247, 9.227, 3.833], [4.34, 2.754, 7.185], [0.685, 3.807, 7.08], [7.339, 5.473, 4.944], [4.006, 8.649, 1.43], [1.547, 7.12, 2.018], [9.981, 2.569, 9.964], [1.352, 1.361, 1.829], [5.147, 10.438, 3.297], [7.144, 2.514, 9.536], [4.43, 5.524, 3.01], [1.918, 1.115, 8.997], [10.093, 6.005, 0.628], [4.826, 8.038, 5.566]]}}, "run_times": ["melt and quench on the learned potential PET-MAD-S 1.6 (with VASP's single points, to correct its pressure), 6 runs (99 to 102 atoms): 6,630 to 6,912 s each on 4 vCPUs (AMD EPYC).", "r²SCAN+rVV10 relaxation in VASP, 6 runs (99 to 102 atoms): 363 to 820 s each on 16 vCPUs (AMD EPYC, Intel Xeon).", "r²SCAN response to a field in VASP, 4 runs (99 to 102 atoms): 2,163 to 3,862 s each on 16 vCPUs (AMD EPYC).", "r²SCAN response to a field in VASP (again, by damped steps, as the Born charges had missed their sum rule) (99 atoms): 2,933 s on 16 vCPUs (AMD EPYC).", "r²SCAN+rVV10 force constants in VASP, 4 runs (99 to 102 atoms): 861 to 1,384 s each on 16 vCPUs (AMD EPYC, Intel Xeon).", "r²SCAN+rVV10 elastic constants in VASP, 6 runs (99 to 102 atoms): 1,147 to 2,118 s each on 16 vCPUs (AMD EPYC, Intel Xeon).", "HSE06 levels in VASP, 4 runs (99 to 102 atoms): 240 to 714 s each on 16 vCPUs (AMD EPYC, Intel Xeon).", "r²SCAN optical spectrum in VASP, 4 runs (99 to 102 atoms): 743 to 1,275 s each on 16 vCPUs (AMD EPYC, Intel Xeon)."]}